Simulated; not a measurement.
{"formula": "Na2CoSi4O10", "space_group": "P-1", "property": "relaxed structure and formation energy", "method": {"name": "r²SCAN+U (U = 2.3 eV on Co)", "program": "dft", "known_error": "On oxides and halides with a U in our tests, it missed measured formation enthalpies by 0.03 eV per atom and volumes by 1% on average. Its competing phases and elements may have used one too. Put on one zero, their energies agreed within 0.13 meV per atom in nine of ten, but about one magnetic run in fifty ended in another state."}, "notes": ["A learned potential took the relaxation's first steps, and DFT finished it. No distortion of lower symmetry was looked for, except any that an order of spins or orbitals brings, so the crystal may be unstable against one.", "The hull is built from a list of measured and predicted phases of these elements, in the same method. Most of those were relaxed by a learned potential and then loosely by DFT, which in a few left the potential's cell as it was.", "The energies of the metals with a U, and of O₂, F₂ and Cl₂, each have a shift that is fitted to measured formation enthalpies.", "A label such as Na1 counts that element's sites, in the structure's order.", "The formation energy is relative to bcc Na, Co's fitted energy, diamond Si and O₂'s fitted energy.", "Our list of phases has no other structure of this formula, so none was compared.", "In our tests on oxides, the gap in r²SCAN with a U missed measured ones by 0.5 eV on average, and was about as often too wide as too narrow.", "r²SCAN+U can choose the wrong magnetic order, or give one to a crystal that really has none."], "caution": "Some of these results are doubtful; see the notes after them.", "structure": {"cell": {"a": 6.948, "b": 7.682, "c": 9.789, "alpha": 101.34, "beta": 102.72, "gamma": 115.47}, "sites": [["Na", "2i", 0.1602, 0.258, 0.478], ["Na", "2i", 0.2366, 0.7742, 0.9213], ["Co", "2i", 0.2554, 0.1919, 0.0788], ["Si", "2i", 0.1087, 0.8638, 0.2404], ["Si", "2i", 0.262, 0.5637, 0.305], ["Si", "2i", 0.3098, 0.1192, 0.7464], ["Si", "2i", 0.4066, 0.7864, 0.6391], ["O", "2i", 0.0675, 0.8937, 0.0823], ["O", "2i", 0.0741, 0.125, 0.6822], ["O", "2i", 0.0963, 0.6445, 0.2296], ["O", "2i", 0.1549, 0.3265, 0.2268], ["O", "2i", 0.2475, 0.895, 0.6378], ["O", "2i", 0.2854, 0.5996, 0.4808], ["O", "2i", 0.3503, 0.046, 0.3647], ["O", "2i", 0.3869, 0.1427, 0.9162], ["O", "2i", 0.4346, 0.7091, 0.7758], ["O", "2i", 0.4844, 0.2949, 0.6959]], "relaxed_in": "r²SCAN+U (U = 2.3 eV on Co)", "before_relaxation": {"source": "a calculated one from the Materials Project", "space_group": "P-1", "cell": {"a": 7.016, "b": 7.875, "c": 9.883, "alpha": 102.18, "beta": 102.25, "gamma": 114.84}, "sites": [["Na", "2i", 0.1563, 0.268, 0.4841], ["Na", "2i", 0.2382, 0.7753, 0.9215], ["Co", "2i", 0.255, 0.1924, 0.0812], ["Si", "2i", 0.1123, 0.8718, 0.2414], ["Si", "2i", 0.2654, 0.5723, 0.3021], ["Si", "2i", 0.3104, 0.1191, 0.748], ["Si", "2i", 0.4097, 0.7874, 0.6379], ["O", "2i", 0.0734, 0.902, 0.084], ["O", "2i", 0.074, 0.1218, 0.6823], ["O", "2i", 0.1049, 0.6578, 0.2305], ["O", "2i", 0.1553, 0.3392, 0.2195], ["O", "2i", 0.2533, 0.8979, 0.6403], ["O", "2i", 0.2854, 0.6039, 0.4778], ["O", "2i", 0.3484, 0.0531, 0.3675], ["O", "2i", 0.386, 0.1452, 0.9184], ["O", "2i", 0.4363, 0.7091, 0.7728], ["O", "2i", 0.4813, 0.2919, 0.6976]]}}, "values": {"formation_energy_eV_per_atom": -2.742, "energy_above_hull_meV_per_atom": 0, "band_gap_eV": 3.68, "gap_is_direct": false, "least_direct_gap_eV": 3.71, "density_g_per_cm3": 2.89, "volume_Å3_per_atom": 12.77, "magnetic_order": "ferromagnetic", "kind_of_order_is_decided_in_this_method": false, "net_moment_μB_per_formula_unit": 3.0, "dimensions_of_bonding": 3, "is_polar": false, "nearest_neighbours_Å": {"Si–O": 1.57, "Co–O": 2.01, "Na–O": 2.31}, "neighbours": {"Na1": "7 O at 2.38 to 2.72 Å", "Na2": "6 O at 2.31 to 2.85 Å [1 more O at 3.10 Å]", "Co": "5 O at 2.01 to 2.17 Å [CoO₅ square pyramid]", "Si1, Si2, Si3 and Si4": "4 O at 1.57 to 1.65 Å [SiO₄ tetrahedron, angles 101 to 116°]", "O1": "1 Si at 1.59 Å, 2 Co at 2.11 and 2.17 Å and 1 Na at 2.42 Å", "O2": "2 Si at 1.64 Å (132° apart) and 2 Na at 2.49 and 2.59 Å", "O3, O7 and O10": "2 Si at 1.63 to 1.64 Å (136 to 151° apart) and 1 Na at 2.61 to 2.85 Å", "O4 and O8": "1 Si at 1.58 Å, 1 Co at 2.03 to 2.05 Å (Si–O–Co 126 to 132°) and 2 Na at 2.47 to 2.61 Å", "O5 and O6": "2 Si at 1.64 to 1.65 Å (129 to 140° apart) and 1 Na at 2.38 to 2.43 Å", "O9": "1 Si at 1.57 Å, 1 Co at 2.01 Å (Si–O–Co 121°) and 1 Na at 2.31 Å"}, "shortest_distances_of_other_pairs_Å": {"Si–Si": 2.97, "Na–Si": 3.09, "Co–Si": 3.13, "Na–Co": 3.21, "Co–Co": 3.24, "Na–Na": 3.51}, "lowest_mixture_of_other_formulas": [{"formula": "Na2Si2O5", "space_group": "P2_1/c", "share_of_atoms": 0.529, "formation_energy_eV_per_atom": -2.81, "structure_is_from": "the Materials Project"}, {"formula": "SiO2", "space_group": "P3_221", "share_of_atoms": 0.265, "formation_energy_eV_per_atom": -3.12, "structure_is_from": "the Materials Project"}, {"formula": "Co2SiO4", "space_group": "Pnma", "share_of_atoms": 0.206, "formation_energy_eV_per_atom": -2.073}], "energy_above_that_mixture_meV_per_atom": -2}, "notes_on_the_results": {"notes": ["Another state ties with parallel spins, which are shown by convention.", "Through its 7 O, Na1 shares edges with 1 Na and 4 Si, and corners with 1 Na, 1 Co and 5 Si. Through its 6 O, Na2 shares edges with 1 Na, 3 Co and 1 Si, and corners with 1 Na (Na–O–Na 109°) and 5 Si. Through its 5 O, Co shares edges with 3 Na and 1 Co, and corners with 1 Na and 5 Si. Through its 4 O, each Si shares edges with 0 to 2 Na, and corners with 1 to 4 Na, 1 to 2 Co and 3 Si (Si–O–Si 129 to 151°).", "The relaxed crystal is itself among the listed phases, one from the Materials Project, and the Materials Project or the COD lists a sample in its space group.", "The magnetic order is undecided, since the lowest states are too close to rank with confidence.", "Occupations of the d shells' natural orbitals, out of 1 for each spin, with U = 2.3 eV on Co: Co, majority 1.00 × 3, 0.99 × 2 and minority 1.00, 0.99, 0.13, 0.07, 0.04.", "The electrons with a U may settle in several states, and this is the lowest that a search found in this cell.", "The band gap is indirect, from the zone-boundary point k = (0.5, −0.5, 0) to Γ. Both edges of the gap belong to the minority spin. The least direct gap within one spin lies at Γ. Here k is in the reciprocal axes of the conventional cell."]}, "run_times": {"relaxation_and_ground_state": ["The learned potential PET-OMat, first guess at the structure, which DFT may not use (34 atoms): 15 s on 4 vCPUs (AMD EPYC).", "r²SCAN+U single point, 29 runs: from 9 s (34 atoms, 12 k-points, spin-polarised, light settings) to 75 s (68 atoms, 48 k-points, spin-polarised) on 16 vCPUs (AMD EPYC), summing to 14 min.", "r²SCAN+U search for the lowest filling of the orbitals, 2 runs (34 atoms, 8 k-points, spin-polarised, light settings): 61 s to 3.6 min each on 4 vCPUs (AMD EPYC).", "r²SCAN+U relaxation (34 atoms, 24 k-points, spin-polarised, 7 steps): 44 s on 16 vCPUs (AMD EPYC).", "r²SCAN+U single point with band energies, 2 runs (34 atoms, 96 k-points, spin-polarised): 55 s (bands at 29 k-points) and 3.2 min (bands at 104 k-points) on 16 vCPUs (AMD EPYC).", "Together these used 5.3 vCPU-hours."]}}